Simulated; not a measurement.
{"reaction": "MgF2 → MgF + F", "what": "Loss of F from magnesium difluoride as a radical, in the gas", "about": "Each species is calculated as one uncharged molecule in vacuum, in its lowest form found, whatever its form in a real solid, liquid or vapour. Molecules are chosen to fill series, and some have never been made.", "series": ["Loss of F from MF2 as a radical, in the gas", "Loss of X from MgX2 as a radical, in the gas", "Loss of F from MgFZ as a radical, in the gas"], "method": {"program": "The DFT code, in Gaussian basis sets, with all electrons and scalar relativity (X2C).", "structures": "Shapes, conformers and spins were searched with the learned potential OrbMol-v2. The lowest few of each spin were then relaxed in PBE0-D3(BJ), which also gave the harmonic vibrations. That used x2c-TZVPPall on C and H, and the energies' basis on other atoms.", "energies": "Single points on those structures, each with a search for lower electronic states, in x2c-TZVPPall (quadruple zeta from K on) with added diffuse functions, and with no counterpoise correction. Open shells are unrestricted, and so is a singlet where that lowers it. Each species has the spin that is lowest in ωB97M-V, which is the main method. ωB97M(2) is a double hybrid.", "CCSD(T)": "On restricted Hartree–Fock orbitals, in x2c-TZVPPall, plus MP2's change on going to x2c-QZVPPall with added diffuse functions. Hf to Hg instead have cc-pwCVTZ-PP and cc-pwCVQZ-PP, with core potentials. The valence is correlated, with any shells just under it, and the rest is frozen. It isn't extrapolated to a complete basis.", "thermal_terms": "An ideal gas at 1 bar, of rigid rotors with PBE0-D3(BJ)'s unscaled harmonic vibrations. The entropy of modes under about 100 cm⁻¹ is damped by Grimme's formula. Only one conformer counts, so entropies and free energies of floppy molecules are rough. All the methods share these terms, and the spin–orbit shift.", "charges_and_bond_orders": "Intrinsic charges and spin populations come from the DFT code's own form of intrinsic atomic orbitals, and bond orders are Wiberg–Mayer indices in similar orbitals.", "spin_orbit_coupling": "Only degenerate radicals' first-order lowering is counted, from their PBE0 orbitals, or for a free atom from the DFT code's built-in PBE atom."}, "check_against_measurements": "This reaction counts as unchecked, as the check had too few cases like it. On 36 measured main-group bond enthalpies (nearly all to H, halogens or alkyls, and none of them to Ga or In), ωB97M-V is off by a mean of 10 kJ/mol (3.1%), and passes the marks that were set beforehand.", "check_of_the_search": "Of 139 random reactions that were searched again, with 2.5 times the effort and other random starts, 0 of 263 species and 2 of 32 saddles came out over 4 kJ/mol lower. The largest fall in a barrier was 41 kJ/mol (13%). The reaction enthalpies moved by a mean of 0.1 kJ/mol (0.04%). That leaves out 1 whose repeat hadn't ended.", "products_less_reactants": {"enthalpy_at_298_K_kJ_per_mol": {"ωB97M-V": 580.0, "PBE0-D3(BJ)": 554.1, "r²SCAN-D4": 566.7, "ωB97M(2)": 560.4, "CCSD(T)": 580.3}, "agreement": "The 5 values agree on its sign. They span 26 kJ/mol, or 5% of ωB97M-V's.", "its_parts_kJ_per_mol": {"ωB97M-V electronic energy": 585.2, "spin–orbit shift": -1.7, "PBE0-D3(BJ) zero-point energy": -6.4, "heating to 298 K": 2.9}, "PBE0-D3(BJ)_entropy_at_298_K_J_per_mol_K": 133, "ωB97M-V_Gibbs_energy_at_1_bar_kJ_per_mol": {"298 K": 540, "500 K": 513, "700 K": 486}, "D3(BJ)_dispersion's_part_of_PBE0's_value_kJ_per_mol": 0.7}, "the_broken_bond_in_PBE0-D3(BJ)": {"ligand": "F", "distances_Å": {"Mg–F": 1.747}, "bond_order": 0.24, "relaxed_force_constant_N_per_m": 345, "ligand's_intrinsic_charge_e": -0.9, "ligand's_Bader_charge_e": -0.89, "electronic_energy_to_part_the_unrelaxed_fragments_kJ_per_mol": 559, "their_relaxation_afterwards_kJ_per_mol": {"the rest": 0, "the ligand": 0}}, "ceilings_on_the_rate": {"method": "A rough ceiling, as no path was searched: the equilibrium constant, times the rate at which the two products would rejoin if every collision of hard spheres 5 Å across did so, and at most kT/h. A barrier to rejoining, a change of spin or the need to line up makes the real rate lower, perhaps by powers of ten. It's the forward rate alone, in the high-pressure limit, so a small molecule at a reactor's pressure can be far slower, and a surface far faster. The rates aren't checked against measurements, and an error of 10 kJ/mol changes one 8-fold at 300 °C. The methods share their entropies, whose error can be tenfold too, and isn't in the spread.", "200 °C": {"log10_of_the_rate_per_s": {"ωB97M-V": -47.0, "PBE0-D3(BJ)": -44.2, "r²SCAN-D4": -45.6, "ωB97M(2)": -44.9, "CCSD(T)": -47.1}, "spread_across_methods_in_powers_of_ten": 2.9, "in_ωB97M-V": {"set_by": "the products' parting", "ΔH_kJ_per_mol": 580, "log10_of_the_prefactor_of_exp(−ΔH/RT)_per_s": 17.0}}, "300 °C": {"log10_of_the_rate_per_s": {"ωB97M-V": -35.9, "PBE0-D3(BJ)": -33.5, "r²SCAN-D4": -34.7, "ωB97M(2)": -34.1, "CCSD(T)": -35.9}, "spread_across_methods_in_powers_of_ten": 2.4, "in_ωB97M-V": {"set_by": "the products' parting", "ΔH_kJ_per_mol": 580, "log10_of_the_prefactor_of_exp(−ΔH/RT)_per_s": 17.0}}, "400 °C": {"log10_of_the_rate_per_s": {"ωB97M-V": -28.1, "PBE0-D3(BJ)": -26.1, "r²SCAN-D4": -27.0, "ωB97M(2)": -26.5, "CCSD(T)": -28.1}, "spread_across_methods_in_powers_of_ten": 2.0, "in_ωB97M-V": {"set_by": "the products' parting", "ΔH_kJ_per_mol": 580, "log10_of_the_prefactor_of_exp(−ΔH/RT)_per_s": 17.0}}}, "species": [{"species": "MgF2", "name": "magnesium difluoride", "formula": "F2Mg", "spin": "singlet", "starts_relaxed": {"by the learned potential": 8, "by DFT, until clearly higher": 3}, "in_PBE0-D3(BJ)": {"bonds_to_the_centre": [{"ligand": "F", "count": 2, "distances_Å": {"Mg–F": 1.747}, "bond_order": 0.24, "relaxed_force_constant_N_per_m": 345, "ligand's_intrinsic_charge_e": -0.9}], "angles_degrees": {"F–Mg–F": [180]}, "centre's_charge_e": {"intrinsic": 1.79, "Bader": 1.78}, "dipole_moment_D": 0.01, "highest_filled_level_eV": -10.28, "orbital_gap_eV": 8.51, "zero_point_energy_kJ_per_mol": 10.5, "entropy_at_298_K_J_per_mol_K": 247, "strongest_harmonic_infrared_bands_[cm⁻¹,km/mol]": [[162, 265], [877, 164]], "atoms_Å": "Mg 0.000 0.000 0.000; F 1.627 -0.171 0.613; F -1.627 0.170 -0.612"}}, {"species": "MgF", "name": "magnesium monofluoride", "formula": "FMg", "spin": "doublet", "⟨S²⟩_in_ωB97M-V": 0.751, "starts_relaxed": {"by the learned potential": 8, "by DFT, until clearly higher": 1}, "in_PBE0-D3(BJ)": {"bonds_to_the_centre": [{"ligand": "F", "count": 1, "distances_Å": {"Mg–F": 1.766}, "bond_order": 0.2, "relaxed_force_constant_N_per_m": 303, "ligand's_intrinsic_charge_e": -0.94}], "centre's_charge_e": {"intrinsic": 0.94, "Bader": 0.92}, "centre's_intrinsic_spin_population": 0.94, "dipole_moment_D": 3.24, "highest_filled_level_eV": -5.75, "orbital_gap_eV": 3.11, "zero_point_energy_kJ_per_mol": 4.2, "entropy_at_298_K_J_per_mol_K": 221, "strongest_harmonic_infrared_bands_[cm⁻¹,km/mol]": [[695, 83]], "atoms_Å": "Mg 0.000 0.000 0.000; F 0.179 0.710 1.607"}}, {"species": "F", "name": "fluorine atom", "formula": "F", "smiles": "[F]", "spin": "doublet", "⟨S²⟩_in_ωB97M-V": 0.752}], "run_times": ["search over shapes, conformers and spins, with the learned potential OrbMol-v2, 2 runs (2 to 3 atoms): 7 to 13 s each on 4 vCPUs (AMD EPYC).", "PBE0-D3(BJ) relaxations and vibrations, in the DFT code, 3 runs (1 to 3 atoms): 4 to 28 s each on 4 vCPUs (AMD EPYC).", "single points in four functionals, with PBE0's charges and bond orders, in the DFT code, 3 runs (1 to 3 atoms): 3 to 19 s each on 4 vCPUs (AMD EPYC).", "CCSD(T) in a triple-zeta basis, and MP2 in a quadruple-zeta one, in the DFT code, 3 runs (1 to 3 atoms): 4 to 7 s each on 4 vCPUs (AMD EPYC).", "PBE0-D3(BJ) single points of the two unrelaxed fragments, in the DFT code (2 atoms): 5 s on 4 vCPUs (AMD EPYC)."]}